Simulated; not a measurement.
{"material": "amorphous P₂Zr₂O₉ on 4H-SiC", "family": "amorphous insulators on GaN and silicon carbide", "design": {"channel": "4H-SiC", "host": "P", "guest": "Zr", "share": 0.5, "nitrogen": 0}, "what": "one cell of amorphous P₂Zr₂O₉", "formula": "Zr16O72P16", "method": "Quenched from the melt with the learned potential PET-MAD, which also gave the vibrations, and relaxed with its cell in r²SCAN (our DFT code). The gap with vibrations is from one snapshot, so its difference from the gap at rest is noisy. A gap is at Γ. It passes over one filled level for every 20 anions, and up to as many empty ones that are spread over fewer than ten atoms. The optical permittivity is from r²SCAN in VASP.", "check_against_measurements": {"summary": "Barriers for holes were compared with 18 photoemission values from three groups, mostly of simple oxides on GaN. A change of insulator within one group's values was 0.63 eV off, against 1.03 eV for predicting no change, but among the metal oxides alone it was hardly better than predicting no change. Barriers for electrons failed the same check (1.6 eV off, no better than no change), and oxynitrides, the interface's own dipole and the other properties are unchecked.", "properties": {"barrier for holes": {"bar": "missed, with an error in a change of 0.63 eV, where 0.5 was allowed and predicting no change gives 1.03", "least_change_taken_as_resolved": "0.65 eV"}}, "failed": {"barrier for electrons": "an error in a change of 1.63 eV, against a bar of 0.50 and 1.60 for predicting no change"}}, "known_limit": "Against 12 measured cases on GaN and SiC, ten of this method's conduction edges were within about 0.8 eV, as often high as low. MgO's was about 3 eV too low, and that of an oxide of Al and Ti 1.5 eV too high. So a change in the barrier for electrons between insulators was no better than predicting none.", "caveats": ["By our own rule, a cell is partly crystallised if its cations' strongest Bragg peak is over half a perfect crystal's. Glassy ones have 0.15 to 0.4 of it, and some lie between.", "The hybrid's gaps of these glasses can miss those of real films by about 2 eV either way. Silica's is 9.9 eV against a measured 8.9 (Afanas'ev and Stesmans, 2000), and MgO's barriers on GaN are 2.3 eV for holes and 0.1 for electrons, against a measured 1.2 and 2.8 (Supardan and colleagues, 2019)."], "quench_ps": 13.8, "partly_crystallised": false, "density_g_cm3": 3.523, "optical_permittivity_zz": 3.085, "gap_ev": {"r2scan": 4.981, "hse06": 6.133, "dielectric_dependent_pbe0": 7.655, "dielectric_dependent_pbe0_with_vibrations": 7.404}, "cations": {"P": {"anions_around": 4.0, "median_bond_angstrom": 1.528}, "Zr": {"anions_around": 5.875, "median_bond_angstrom": 2.095}}, "largest_force_left_ev_angstrom": 0.043, "structure_from_learned_potential": {"lattice_angstrom": [[11.376, 0.0, 0.0], [0.0, 11.376, 0.0], [0.0, 0.0, 11.376]], "sites_fractional": [["O", 0.0191, 0.9244, 0.3638], ["P", 0.5117, 0.4484, 0.1743], ["Zr", 0.1854, 0.1047, 0.0705], ["P", 0.7868, 0.6408, 0.988], ["O", 0.2581, 0.8279, 0.1642], ["O", 0.6609, 0.6749, 0.4063], ["O", 0.4181, 0.2147, 0.9429], ["P", 0.2168, 0.0963, 0.7507], ["P", 0.9541, 0.6287, 0.7767], ["O", 0.5001, 0.484, 0.8648], ["O", 0.845, 0.2817, 0.0972], ["O", 0.0661, 0.1887, 0.4534], ["P", 0.6604, 0.2136, 0.7868], ["Zr", 0.2457, 0.651, 0.8694], ["O", 0.8761, 0.7097, 0.367], ["O", 0.2992, 0.9986, 0.6918], ["O", 0.6018, 0.9172, 0.4034], ["O", 0.5387, 0.0989, 0.5721], ["Zr", 0.6844, 0.0084, 0.591], ["O", 0.8135, 0.5608, 0.5092], ["Zr", 0.1507, 0.0405, 0.4031], ["P", 0.6923, 0.987, 0.3285], ["O", 0.6004, 0.8586, 0.6324], ["O", 0.3809, 0.7541, 0.8876], ["O", 0.6308, 0.8602, 0.9118], ["O", 0.6821, 0.4949, 0.7446], ["O", 0.2026, 0.2688, 0.0746], ["O", 0.3566, 0.0431, 0.0629], ["O", 0.6722, 0.0812, 0.7614], ["P", 0.9271, 0.0087, 0.0056], ["O", 0.9202, 0.3225, 0.5438], ["O", 0.9111, 0.5179, 0.7191], ["Zr", 0.6671, 0.9112, 0.0705], ["O", 0.9623, 0.918, 0.0981], ["O", 0.0676, 0.7175, 0.1802], ["O", 0.5613, 0.6727, 0.763], ["O", 0.5375, 0.263, 0.7503], ["P", 0.4452, 0.0835, 0.9717], ["O", 0.3883, 0.4062, 0.642], ["O", 0.2723, 0.534, 0.497], ["O", 0.3008, 0.595, 0.704], ["O", 0.7607, 0.0544, 0.422], ["Zr", 0.7896, 0.4215, 0.6183], ["O", 0.7531, 0.2709, 0.7068], ["O", 0.3032, 0.3253, 0.4299], ["O", 0.1044, 0.407, 0.4746], ["P", 0.0081, 0.3083, 0.4466], ["O", 0.6693, 0.3741, 0.4839], ["O", 0.9324, 0.9514, 0.8822], ["P", 0.1729, 0.7436, 0.1023], ["O", 0.1752, 0.8973, 0.535], ["O", 0.1835, 0.8164, 0.7358], ["Zr", 0.9893, 0.9173, 0.7185], ["O", 0.6832, 0.2444, 0.9151], ["O", 0.3903, 0.398, 0.1592], ["O", 0.5508, 0.4399, 0.3089], ["O", 0.0497, 0.4587, 0.1186], ["O", 0.3092, 0.086, 0.4654], ["O", 0.8594, 0.6715, 0.8752], ["P", 0.6158, 0.3291, 0.3703], ["O", 0.2823, 0.211, 0.7139], ["O", 0.1717, 0.0675, 0.2379], ["O", 0.5091, 0.5811, 0.1521], ["O", 0.2742, 0.4619, 0.9182], ["O", 0.0701, 0.6047, 0.8357], ["Zr", 0.5272, 0.7606, 0.4889], ["Zr", 0.9419, 0.8293, 0.2559], ["Zr", 0.6906, 0.2158, 0.0984], ["Zr", 0.4137, 0.7325, 0.1906], ["O", 0.7987, 0.0462, 0.0329], ["O", 0.2135, 0.4789, 0.2931], ["P", 0.6001, 0.5622, 0.8225], ["O", 0.6622, 0.6019, 0.9419], ["O", 0.8384, 0.5379, 0.0492], ["P", 0.3633, 0.534, 0.6039], ["O", 0.3753, 0.8171, 0.614], ["P", 0.2285, 0.4307, 0.4141], ["O", 0.7748, 0.749, 0.0641], ["O", 0.5286, 0.8435, 0.1449], ["O", 0.5694, 0.076, 0.0262], ["P", 0.2564, 0.8739, 0.6384], ["O", 0.0116, 0.1106, 0.0122], ["O", 0.8607, 0.967, 0.6312], ["Zr", 0.3908, 0.3461, 0.827], ["O", 0.1439, 0.7759, 0.9765], ["O", 0.9623, 0.3348, 0.3257], ["O", 0.4704, 0.5961, 0.5558], ["O", 0.6446, 0.0612, 0.2259], ["O", 0.4154, 0.748, 0.3586], ["O", 0.2565, 0.6309, 0.0859], ["Zr", 0.5043, 0.8451, 0.7993], ["O", 0.5172, 0.2438, 0.3946], ["O", 0.4452, 0.0071, 0.8624], ["O", 0.0962, 0.0727, 0.696], ["Zr", 0.8953, 0.422, 0.1803], ["Zr", 0.2184, 0.4366, 0.1005], ["P", 0.7828, 0.616, 0.3917], ["O", 0.5986, 0.3788, 0.1002], ["O", 0.7871, 0.5278, 0.2909], ["O", 0.9556, 0.7381, 0.6999], ["O", 0.7676, 0.8974, 0.2546], ["O", 0.7035, 0.2838, 0.2809], ["O", 0.211, 0.0836, 0.8812], ["Zr", 0.4087, 0.2006, 0.535]]}, "structure_after_r2scan": {"lattice_angstrom": [[11.63, 0.094, 0.162], [0.094, 11.346, -0.218], [0.162, -0.218, 11.107]], "sites_fractional": [["O", 0.0033, 0.9308, 0.3832], ["P", 0.5109, 0.4497, 0.1725], ["Zr", 0.185, 0.1038, 0.0729], ["P", 0.7848, 0.6432, 0.9875], ["O", 0.2627, 0.8285, 0.1786], ["O", 0.6645, 0.6736, 0.4091], ["O", 0.4151, 0.221, 0.9438], ["P", 0.2173, 0.0918, 0.7477], ["P", 0.9607, 0.6283, 0.7774], ["O", 0.4997, 0.4912, 0.8694], ["O", 0.8494, 0.2875, 0.0933], ["O", 0.07, 0.188, 0.4455], ["P", 0.6688, 0.221, 0.7852], ["Zr", 0.2467, 0.6559, 0.8741], ["O", 0.8729, 0.7142, 0.3661], ["O", 0.2943, 0.9819, 0.6947], ["O", 0.5993, 0.9165, 0.4069], ["O", 0.5264, 0.102, 0.5775], ["Zr", 0.6689, 0.007, 0.5932], ["O", 0.8171, 0.5699, 0.5158], ["Zr", 0.1466, 0.0308, 0.4054], ["P", 0.6848, 0.9896, 0.332], ["O", 0.5786, 0.8611, 0.6349], ["O", 0.3863, 0.7494, 0.9073], ["O", 0.637, 0.8647, 0.9065], ["O", 0.6858, 0.4915, 0.7498], ["O", 0.1957, 0.2677, 0.1003], ["O", 0.3594, 0.0561, 0.0716], ["O", 0.6692, 0.0865, 0.7622], ["P", 0.929, 0.0063, 0.0029], ["O", 0.9158, 0.3226, 0.527], ["O", 0.9188, 0.5159, 0.7176], ["Zr", 0.67, 0.9173, 0.0723], ["O", 0.9532, 0.912, 0.0939], ["O", 0.0725, 0.7274, 0.1946], ["O", 0.5622, 0.6699, 0.7585], ["O", 0.5494, 0.2749, 0.7589], ["P", 0.447, 0.0926, 0.9763], ["O", 0.3931, 0.3934, 0.6321], ["O", 0.2731, 0.5249, 0.5011], ["O", 0.3154, 0.5846, 0.7111], ["O", 0.7454, 0.0629, 0.4279], ["Zr", 0.7933, 0.4245, 0.6156], ["O", 0.7578, 0.2677, 0.6949], ["O", 0.2939, 0.3153, 0.4169], ["O", 0.1031, 0.4052, 0.4788], ["P", 0.0128, 0.308, 0.436], ["O", 0.6684, 0.3878, 0.4848], ["O", 0.9391, 0.9528, 0.8731], ["P", 0.1767, 0.7493, 0.1141], ["O", 0.1521, 0.8855, 0.5553], ["O", 0.1978, 0.7949, 0.747], ["Zr", 0.9839, 0.917, 0.6963], ["O", 0.7004, 0.2525, 0.9134], ["O", 0.3898, 0.4072, 0.1608], ["O", 0.5498, 0.4453, 0.3093], ["O", 0.0542, 0.474, 0.1042], ["O", 0.3036, 0.0707, 0.4615], ["O", 0.8603, 0.6739, 0.8746], ["P", 0.6134, 0.3371, 0.3728], ["O", 0.2872, 0.2, 0.7061], ["O", 0.1599, 0.0444, 0.2351], ["O", 0.515, 0.5805, 0.1451], ["O", 0.2768, 0.4575, 0.9191], ["O", 0.072, 0.6072, 0.8404], ["Zr", 0.5206, 0.7531, 0.4852], ["Zr", 0.9379, 0.8374, 0.2612], ["Zr", 0.6989, 0.2197, 0.0963], ["Zr", 0.4193, 0.7348, 0.1715], ["O", 0.802, 0.0494, 0.0311], ["O", 0.2051, 0.4802, 0.2951], ["P", 0.5996, 0.5638, 0.8246], ["O", 0.6613, 0.6115, 0.9425], ["O", 0.8326, 0.5381, 0.0452], ["P", 0.3693, 0.5233, 0.6002], ["O", 0.3591, 0.8018, 0.5872], ["P", 0.2243, 0.4258, 0.4129], ["O", 0.7711, 0.7525, 0.0688], ["O", 0.5299, 0.8506, 0.1356], ["O", 0.5699, 0.0881, 0.0249], ["P", 0.2501, 0.8577, 0.6407], ["O", 0.0134, 0.1048, 0.0199], ["O", 0.8469, 0.9572, 0.6276], ["Zr", 0.3972, 0.349, 0.8254], ["O", 0.1505, 0.7863, 0.9881], ["O", 0.9814, 0.3345, 0.3095], ["O", 0.4718, 0.5834, 0.5461], ["O", 0.6378, 0.0594, 0.228], ["O", 0.4265, 0.7415, 0.3443], ["O", 0.2544, 0.6328, 0.0869], ["Zr", 0.5051, 0.8425, 0.8109], ["O", 0.5174, 0.2536, 0.4015], ["O", 0.4452, 0.0091, 0.8655], ["O", 0.0987, 0.0745, 0.6947], ["Zr", 0.9067, 0.4281, 0.1714], ["Zr", 0.2189, 0.4368, 0.1009], ["P", 0.7861, 0.6186, 0.3953], ["O", 0.5944, 0.3723, 0.0962], ["O", 0.7967, 0.5236, 0.2943], ["O", 0.965, 0.7355, 0.6982], ["O", 0.7659, 0.9019, 0.256], ["O", 0.6998, 0.2839, 0.2807], ["O", 0.2129, 0.0888, 0.8823], ["Zr", 0.3981, 0.1946, 0.5265]]}, "run_times": ["r²SCAN and HSE06 on the channel's crystal in our DFT code (8 atoms): 8 s on 16 vCPUs (Intel Xeon).", "melt, quench and vibrations of the glass with PET-MAD, 6 runs (104 atoms): 822 to 900 s each on 4 vCPUs (Intel Xeon).", "r²SCAN relaxation of the glass in our DFT code, 6 runs (104 atoms): 122 to 902 s each on 16 vCPUs (AMD EPYC, Intel Xeon).", "levels of the glass in our DFT code, once with HSE06 and twice with dielectric-dependent PBE0, 6 runs (104 atoms): 188 to 591 s each on 16 vCPUs (AMD EPYC, Intel Xeon).", "melt and quench of the insulator on the channel with PET-MAD, 10 runs (284 atoms): 735 to 1,590 s each on 16 vCPUs (AMD EPYC, Intel Xeon).", "r²SCAN relaxation of the stack in our DFT code, 10 runs (380 atoms): 234 to 702 s each on 16 vCPUs (AMD EPYC, Intel Xeon)."]}